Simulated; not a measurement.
{"formula": "K2ThSeS2", "space_group": "C2/m", "property": "lattice thermal conductivity", "of": {"temperature_K": 300}, "method": {"name": "the phonons' Boltzmann equation with three-phonon, four-phonon and isotope scattering, and wave-like tunnelling between branches, on forces from r²SCAN+rVV10", "program": "The DFT code, phono3py 4.13 and FourPhonon 1.3, with our own scripts for the force constants", "known_error": "In our test of r²SCAN near 300 K on 44 crystals that are bonded in three dimensions, it lay typically 13% above single crystals' measured values and 50% above polycrystals', and one in ten was off by a factor of 2."}, "notes": ["Se and S are ordered here on sites with like surroundings, over which a real sample may mix them at random. The conductivity is the ordered model's. Scattering by disorder is left out, so the disordered alloy's may be several times lower, above all where it mixes unlike masses.", "The conductivity is a mean over directions, for the perfect lattice as it is at 0 K, whether or not that survives to this temperature.", "The force constants were fitted to the forces in 118 randomly displaced supercells, with Born charges found by perturbation theory with r²SCAN.", "The strongest bonds set the cubic forces' share, which says little of a loosely held atom.", "The carriers' medians are weighted by the heat that each mode carries, and that of the free path needn't be the product of the other two. These medians follow whichever modes still carry the heat, so more scattering can raise them.", "Branches are counted from the lowest at each wavevector.", "The phonons' mesh has 810 wavevectors, and a listed mode's share of the heat is that of all its equivalent wavevectors together. The modes nearest Γ also stand for the longer waves that the mesh misses, so their shares, and those of the lowest frequencies, depend on the mesh.", "Tunnelling between branches is in the conductivity, and is left out of the shares of the heat and of the medians.", "An element's sites are numbered in the order in which the structure lists them.", "Wavevectors q are in the reciprocal axes of the conventional cell.", "The vibrations are calculated without spin–orbit coupling, which can shift them with such heavy atoms.", "The remaining notes are on the crystal's structure and ground state.", "The gap in r²SCAN+rVV10 is typically 20 to 30% too narrow, by our tests."], "values": {"conductivity_W_per_m_K": 1.6, "conductivity_by_axis_W_per_m_K": {"a": 2.0, "b": 1.7, "c": 1.2}, "principal_conductivities_W_per_m_K": [1.2, 1.7, 2.0], "isotopically_pure_conductivity_W_per_m_K": 1.6, "conductivity_in_100_nm_grains_W_per_m_K": 1.3, "conductivity_by_axis_within_one_100_nm_grain_W_per_m_K": {"a": 1.6, "b": 1.4, "c": 0.97}, "frequency_below_which_heat_is_carried_in_100_nm_grains_cm-1": {"50%": 46, "90%": 150}, "percent_of_heat_by_the_lowest_three_branches_in_100_nm_grains": 65, "lattice_thermal_diffusivity_mm2_per_s": 1.2, "isochoric_heat_capacity_MJ_per_m3_K": 1.32, "heat_carriers": {"median_free_path_nm": 21, "median_speed_km_per_s": 1.9, "median_lifetime_ps": 10, "percent_of_heat_capacity_that_carries_half_the_heat": 1.6}, "frequency_below_which_heat_is_carried_cm-1": {"50%": 41, "90%": 133}, "percent_of_heat_by_frequency_cm-1": {"0 to 20": 12, "20 to 40": 35, "40 to 60": 26, "60 to 80": 4, "80 to 100": 5, "100 to 120": 6, "120 to 140": 3, "140 to 160": 2, "160 to 180": 1, "180 to 200": 1, "over 200": 5}, "percent_of_heat_by_branch": {"1": 25, "2": 20, "3": 28, "4": 2, "5": 1, "6": 1, "7 to 36": 24}, "modes_that_carry_the_most_heat": [{"branch": 3, "at": "q = (1/9, 0, 0)", "equivalent_wavevectors": 2, "frequency_cm-1": 21, "speed_km_per_s": 3.9, "lifetime_ps": 68, "percent_of_heat": 3.6}, {"branch": 1, "at": "q = (0, 1/5, 1/9)", "equivalent_wavevectors": 4, "frequency_cm-1": 15, "speed_km_per_s": 2.3, "lifetime_ps": 52, "percent_of_heat": 1.7}, {"branch": 3, "at": "q = (0, 0, 1/9)", "equivalent_wavevectors": 2, "frequency_cm-1": 17, "speed_km_per_s": 3.4, "lifetime_ps": 42, "percent_of_heat": 1.7}, {"branch": 3, "at": "q = (0, 1/5, 0)", "equivalent_wavevectors": 2, "frequency_cm-1": 21, "speed_km_per_s": 4.0, "lifetime_ps": 28, "percent_of_heat": 1.6}, {"branch": 3, "at": "q = (1/9, 1/5, −1/9)", "equivalent_wavevectors": 4, "frequency_cm-1": 29, "speed_km_per_s": 3.7, "lifetime_ps": 18, "percent_of_heat": 1.5}, {"branch": 1, "at": "q = (1/9, 0, 1/9)", "equivalent_wavevectors": 2, "frequency_cm-1": 17, "speed_km_per_s": 2.1, "lifetime_ps": 120, "percent_of_heat": 1.4}, {"branch": 3, "at": "q = (1/9, 1/5, 0)", "equivalent_wavevectors": 4, "frequency_cm-1": 31, "speed_km_per_s": 4.0, "lifetime_ps": 14, "percent_of_heat": 1.4}, {"branch": 1, "at": "q = (1/9, 0, −1/9)", "equivalent_wavevectors": 2, "frequency_cm-1": 11, "speed_km_per_s": 2.0, "lifetime_ps": 82, "percent_of_heat": 1.1}], "heat_capacity_weighted_anharmonic_linewidth_percent_of_frequency": 2.5, "that_linewidth_without_four_phonon_scattering_percent": 1.4, "cubic_forces_at_classical_thermal_displacements_percent_of_harmonic": 20, "four_phonon_percent_of_heat_carrying_phonons_scattering": 14, "tunnelling_percent_of_conductivity": 9}, "structure": {"cell": {"a": 7.461, "b": 12.997, "c": 7.827, "beta": 109.2}, "sites": [["K", "2a", 0, 0, 0], ["K", "2d", 0, 0.5, 0.5], ["K", "4g", 0, 0.3378, 0], ["Th", "4h", 0, 0.1721, 0.5], ["Se", "4i", 0.2124, 0, 0.7196], ["S", "8j", 0.2424, 0.1845, 0.291]], "relaxed_in": "r²SCAN+rVV10", "starting_structure": "a calculated one, made by putting other elements into a structure from the Materials Project or the Crystallography Open Database and relaxing it with the learned potential PET-OMat"}, "ground_state": {"method": "r²SCAN+rVV10", "program": "dft", "energy_above_hull_meV_per_atom": 6, "magnetic_order": "none"}, "notes_on_the_results": {"notes": ["The direction of the lowest principal value lies 6° from the normal to a and b.", "The conductivity would be 23% higher without four-phonon scattering, and unchanged in the relaxation-time approximation.", "Our own correction for the longest sound waves, which phono3py's mesh samples poorly, gives 8% of the conductivity.", "The grains' walls are taken to scatter every phonon. The conductivity in grains includes 0.15 W/(m K) of tunnelling, which was calculated again with the walls' scattering added to the modes' widths. The values by axis within one grain include tunnelling.", "Tunnelling isn't calculated again for the mean values without four-phonon scattering and with one isotope of each element, but is held at 0.15 W/(m K).", "By the fitted force constants, the lowest optical mode at Γ is 63 cm⁻¹, with 85% of its kinetic energy on K (51% on K3 and 33% on K1) and 12% on Th; and the lowest mode of the waves that double the cell, at q = (0, 0, 1/2), is 33 cm⁻¹, moving the atoms mostly along a, with 71% of its kinetic energy on Th and 16% on S. Under 40 cm⁻¹ the fit can be off by tens of cm⁻¹, and can hide a weak instability. A mode can be low because its atoms are heavy, so these shares needn't show which atom is held most loosely.", "A separate calculation of its harmonic spectrum, by frozen waves, found no imaginary mode at its own wavevectors."]}, "run_times": {"this_property": ["Drawing of randomly displaced supercells: 2 s on 4 vCPUs (AMD EPYC).", "r²SCAN+rVV10 single point, 122 runs: from 7 s (36 atoms, 6 k-points) to 52 s (48 atoms, 6 k-points) on 16 vCPUs, summing to 47 min.", "r²SCAN DFPT permittivity and Born charges with their ground state (12 atoms, 3×3×3 k-mesh, further k-points of its own for the field's response): 17 s on 16 vCPUs (Intel Xeon).", "phono3py and FourPhonon, phonon Boltzmann transport with three-phonon scattering and randomly sampled four-phonon processes, after a fit of force constants to given forces (12 atoms, 810 three-phonon q-points): 6.8 min on 16 vCPUs (AMD EPYC).", "Together these used 14 vCPU-hours."]}}